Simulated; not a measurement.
{"formula": "CdZn3Se4", "space_group": "P-43m", "property": "shifts of the vibrations at Γ with pressure", "method": {"name": "harmonic modes at Γ, from force constants by perturbation theory in r²SCAN, in cells with 2% less and more volume, with the shape and atoms relaxed", "program": "The DFT code, with our own scripts for the modes and their slopes", "known_error": "In our tests on 14 insulators without moments, half of 62 measured slopes, all under 10 cm⁻¹ per GPa, were met within 0.4, and nine in ten within 1.1."}, "notes": ["A Grüneisen parameter is −d ln ν/d ln V, and a slope is that times the frequency over the bulk modulus, both at zero pressure and 0 K.", "In our tests, two codes' Grüneisen parameters differed by up to 0.15 for lines above 170 cm⁻¹, and mostly by up to 0.4 for those from 90 to 150, and none under 90 was compared. For a line near 90 cm⁻¹ that pressure softens fast, they were −5.9 and −4.4.", "Polar modes are taken at their transverse frequencies.", "The remaining notes are on the crystal's structure and ground state.", "The gap in r²SCAN is typically 20 to 30% too narrow, by our tests."], "caution": "The crystal's structure or ground state is in some doubt; see the notes after the results.", "values": {"highest_mode_slope_cm-1_per_GPa": 6.8, "highest_mode_gruneisen_parameter": 2.03, "least_gruneisen_parameter_of_modes_from_50_cm-1": -1.7, "modes": [{"frequency_cm-1": 56, "symmetry": "T2", "allowed_in": "Raman and infrared", "gruneisen_parameter": -1.7, "slope_cm-1_per_GPa": -1.5, "kinetic_energy_and_motion": "Cd 41%, Se 33%, Zn 26%"}, {"frequency_cm-1": 71, "symmetry": "T1", "allowed_in": "neither Raman nor infrared", "gruneisen_parameter": -1.2, "slope_cm-1_per_GPa": -1.4, "kinetic_energy_and_motion": "Zn 65%, Se 35%"}, {"frequency_cm-1": 180, "symmetry": "T2", "allowed_in": "Raman and infrared", "gruneisen_parameter": 1.26, "slope_cm-1_per_GPa": 3.7, "kinetic_energy_and_motion": "Zn 43%, Cd 34%, Se 22%; stretches Cd–Se"}, {"frequency_cm-1": 186, "symmetry": "E", "allowed_in": "Raman", "gruneisen_parameter": 1.38, "slope_cm-1_per_GPa": 4.2, "kinetic_energy_and_motion": "Se 100%"}, {"frequency_cm-1": 194, "symmetry": "A1", "allowed_in": "Raman", "gruneisen_parameter": 1.24, "slope_cm-1_per_GPa": 3.9, "kinetic_energy_and_motion": "Se 100%; stretches Cd–Se"}, {"frequency_cm-1": 194, "symmetry": "T2", "allowed_in": "Raman and infrared", "gruneisen_parameter": 1.51, "slope_cm-1_per_GPa": 4.8, "kinetic_energy_and_motion": "Zn 64%, Se 34%; stretches Zn–Se"}, {"frequency_cm-1": 195, "symmetry": "T1", "allowed_in": "neither Raman nor infrared", "gruneisen_parameter": 2.23, "slope_cm-1_per_GPa": 7.1, "kinetic_energy_and_motion": "Se 65%, Zn 35%; stretches Zn–Se"}, {"frequency_cm-1": 206, "symmetry": "T2", "allowed_in": "Raman and infrared", "gruneisen_parameter": 2.03, "slope_cm-1_per_GPa": 6.8, "kinetic_energy_and_motion": "Se 60%, Zn 35%; stretches Zn–Se"}], "bulk_modulus_GPa": 61}, "structure": {"cell": {"a": 5.783}, "sites": [["Cd", "1a", 0, 0, 0], ["Zn", "3c", 0, 0.5, 0.5], ["Se", "4e", 0.2615, 0.2615, 0.2615]], "relaxed_in": "r²SCAN", "starting_structure": "a calculated one from the Materials Project"}, "ground_state": {"method": "r²SCAN", "program": "dft", "energy_above_hull_meV_per_atom": 14, "magnetic_order": "none"}, "notes_on_the_results": {"notes": ["A separate calculation of its harmonic spectrum, by frozen waves, found no imaginary mode at its own wavevectors.", "The remaining notes are on the crystal's structure and ground state.", "Learned potentials relaxed some other structures of this formula and put them higher, and DFT didn't calculate them, so one may still be lower."]}, "run_times": {"this_property": ["r²SCAN relaxation in a fixed cell, 3 runs (8 atoms, 256 k-points): from 11 s (2 steps) to 21 s (3 steps) on 4 vCPUs, summing to 51 s.", "r²SCAN DFPT Γ-point phonons with their ground state, 3 runs (8 atoms, 5×5×5 k-mesh): 23 to 25 s each on 16 vCPUs (AMD EPYC), summing to 73 s.", "Together these used 23 vCPU-minutes."]}}